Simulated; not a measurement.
{"formula": "KBi3O4I2", "space_group": "Amm2", "property": "orbital make-up of the electronic states", "method": {"name": "r²SCAN, with Löwdin's projections of the states", "program": "our DFT code", "known_error": "In our tests on 61 crystals, our DFT code and VASP agreed within 0.05 eV on a centre and 1 point on a share nine times in ten, but another choice of orbitals often changes a share by 10 to 60% of itself, and typically moves a centre by 0.1 eV, or by 0.3 for an early metal's d and 0.7 for a metal's p."}, "notes": ["Our DFT code projects the states on free atoms' orbitals, made orthogonal by Löwdin's method, and our own script averages over energy, so counts and shares are approximate.", "A shell's centre is the mean energy of the middle 80% of its filled states, over all its element's atoms, and its marks are the means around their 10% and 90% points. Its count includes its share of the bonds, so a formally empty shell has one too.", "What a shell has below the lowest energy that is counted, as in the 2s bands of N, O and F, is left out, so its count can be short.", "Energies are from the valence-band top, and states are counted down to −12 eV, or −17 for K 3p and Bi 6s. A shell may have gaps between its marks, so its centre is a mean and needn't be a level. Weight in a distant band can pull a mark far out, and the centre too.", "The shares of the highest filled and the lowest empty state are means over any states that are degenerate with them. Those within 0.3 eV can differ, since a flatter band nearby can outweigh that state.", "The rest of the states lies in shells that aren't named, such as most elements' outer s, or in no orbital, as between the atoms. Most metals' empty p shells aren't projected on, so their neighbours' counts and shares take in part of that weight.", "These states are calculated without spin–orbit coupling, which would split Bi 6p and I 5p.", "The remaining notes are on the crystal's structure and ground state.", "With spin–orbit coupling a gap in r²SCAN is usually too narrow, so it needn't be nearer the real one than the gap without."], "caution": "The crystal's structure or ground state is in some doubt; see the notes after the results.", "values": {"filled_shells": {"K 3p": {"electrons_per_atom": 6.0, "centre_eV": -12.02, "lower_mark_eV": -12.2, "upper_mark_eV": -11.7}, "Bi 6s": {"electrons_per_atom": 1.7, "centre_eV": -8.82, "lower_mark_eV": -10.5, "upper_mark_eV": -1.7}, "Bi 6p": {"electrons_per_atom": 1.5, "centre_eV": -3.54, "lower_mark_eV": -5.1, "upper_mark_eV": -1.6}, "O 2p": {"electrons_per_atom": 5.0, "centre_eV": -2.7, "lower_mark_eV": -5.8, "upper_mark_eV": -1.1}, "I 5p": {"electrons_per_atom": 5.5, "centre_eV": -1.24, "lower_mark_eV": -2.8, "upper_mark_eV": -0.4}}, "shares_within_0.3_eV_of_the_valence_band_top_percent": {"I 5p": 91, "O 2p": 6, "Bi 6s": 2, "Bi 6p": 1, "the rest": 1}, "shares_within_0.3_eV_of_the_conduction_band_bottom_percent": {"Bi 6p": 75, "I 5p": 7, "O 2p": 3, "Bi 6s": 1, "the rest": 14}, "shares_of_the_highest_filled_state_percent": {"I 5p": 98, "O 2p": 1, "the rest": 1}, "shares_of_the_lowest_empty_state_percent": {"Bi 6p": 76, "I 5p": 4, "O 2p": 3, "Bi 6s": 3, "the rest": 15}}, "structure": {"cell": {"a": 5.727, "b": 5.721, "c": 13.949}, "sites": [["K", "2a", 0, 0, 0], ["Bi", "2a", 0, 0, 0.3078], ["Bi", "2b", 0.5, 0, 0.4611], ["Bi", "2b", 0.5, 0, 0.8076], ["O", "8f", 0.2631, 0.2363, 0.382], ["I", "2a", 0, 0, 0.6543], ["I", "2b", 0.5, 0, 0.1405]], "relaxed_in": "r²SCAN", "starting_structure": "a calculated one, made by putting other elements into a structure from the Materials Project or the Crystallography Open Database and relaxing it with the learned potential PET-OMat"}, "ground_state": {"method": "r²SCAN", "program": "our DFT code", "energy_above_hull_meV_per_atom": 17, "magnetic_order": "none"}, "notes_on_the_results": {"notes": ["The highest energy at which K 3p holds most of the states is −11.77 eV, with no empty range between that and the next filled states.", "The remaining notes are on the crystal's structure and ground state.", "Another structure of this formula, one built by analogy with a form of LiBi₃O₄I₂, in space group Cmcm, lies 6 meV per atom below the crystal.", "Without spin–orbit coupling, a wide gap in r²SCAN of an oxide of Bi is typically within about 10% of the measured edge of absorption."]}, "run_times": {"this_property": ["Our DFT code, r²SCAN single point with density of states (10 atoms, 5×5×5 k-mesh, 1,210-point k-mesh for the density of states): 50 s on 16 vCPUs (Intel Xeon)."]}}